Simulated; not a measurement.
{"formula": "Ti2Pt3Al", "space_group": "Cmmm", "property": "electric field gradients and quadrupole couplings", "method": {"name": "r²SCAN", "program": "dft", "known_error": "These runs use the DFT code's usual PAW data, as the ground state did."}, "notes": ["The gradients are for atoms at rest. Vzz is the tensor's principal value of largest size. A coupling is the size of eQVzz/h, for the isotope's tabulated quadrupole moment Q (Stone, IAEA, INDC(NDS)-0833, 2021). A site's number counts its element's sites in the structure's order.", "Spin–orbit coupling is left out, which can move the gradients at and beside Pt. In our tests it moved some heavy elements' by next to nothing, and Bi's in Bi₂Se₃ by over half.", "The gradients are those of the magnetic state, whose order, uneven filling of the orbitals or slight distortion can give a site a gradient or an asymmetry that the structure's symmetry forbids. Where it makes a site's atoms differ, the largest is given. An NQR line leaves out the hyperfine field of that order, which would split it.", "The remaining notes are on the crystal's structure and ground state.", "r²SCAN can give a metal moments that are too large, or that the real one lacks, and can choose the wrong order."], "caution": "Some of these results are doubtful; see the notes after them.", "structure": {"cell": {"a": 4.032, "b": 12.127, "c": 7.415}, "sites": [["Ti", "2a", 0, 0, 0], ["Ti", "2d", 0, 0, 0.5], ["Ti", "4i", 0, 0.334, 0], ["Pt", "4l", 0, 0.5, 0.2584], ["Pt", "8n", 0, 0.166, 0.2643], ["Al", "4j", 0, 0.332, 0.5]], "relaxed_in": "r²SCAN", "starting_structure": "a calculated one from the Alexandria database"}, "values": {"sites": {"Ti1": {"Vzz_1e21_V_per_m2": 0.84, "asymmetry": 0.93, "isotope": "49Ti", "quadrupole_coupling_size_MHz": 5.02, "highest_NQR_line_MHz": 0.976}, "Ti2": {"Vzz_1e21_V_per_m2": 0.92, "asymmetry": 0.66, "isotope": "49Ti", "quadrupole_coupling_size_MHz": 5.48, "highest_NQR_line_MHz": 1.12}, "Ti3": {"Vzz_1e21_V_per_m2": 0.9, "asymmetry": 0.95, "isotope": "49Ti", "quadrupole_coupling_size_MHz": 5.37, "highest_NQR_line_MHz": 1.04}, "Pt1": {"Vzz_1e21_V_per_m2": 4.41, "asymmetry": 0.22, "Vzz_axis": "along b"}, "Pt2": {"Vzz_1e21_V_per_m2": -2.2, "asymmetry": 0.41, "Vzz_axis": "at 23° to its shortest bond (to Ti)"}, "Al": {"Vzz_1e21_V_per_m2": -0.38, "asymmetry": 0.91, "isotope": "27Al", "quadrupole_coupling_size_MHz": 1.35, "highest_NQR_line_MHz": 0.362}}}, "ground_state": {"method": "r²SCAN", "program": "dft", "energy_above_hull_meV_per_atom": 41, "magnetic_order": "ferromagnetic", "kind_of_order_is_decided_in_this_method": false}, "notes_on_the_results": {"notes": ["At Pt2, a coarser mesh of k-points changes the gradient by 6%.", "By Löwdin's projections in the DFT code, Pt1's d orbitals hold 8.93 electrons, and dxy + dx²−y² − (dxz + dyz)/2 − dz² is +0.02, with z along the axis of Vzz; Pt2's d orbitals hold 8.97 electrons, and dxy + dx²−y² − (dxz + dyz)/2 − dz² is +0.02, with z along the axis of Vzz. These counts move charge from anions to cations, so they compare only between sites with like neighbours, and to about 0.03 electron. A positive imbalance makes Vzz more positive, but uneven p orbitals, which aren't counted, often outweigh it.", "The gradient at Pt1 and Pt2 is what is left of large parts that cancel.", "At Ti1, Ti2, Ti3 and Al, a coarser mesh of k-points may change the gradient by up to a quarter, or by 0.04 × 10²¹ V/m² where it is small.", "We haven't compared a gradient at Pt1 and Pt2 with measurement, so the known error doesn't cover it.", "Where the asymmetry is near 1, Vzz's sign and axis say little.", "The remaining notes are on the crystal's structure and ground state.", "The magnetic order is undecided, since the lowest states are too close to rank with confidence."]}, "run_times": {"this_property": ["r²SCAN single point with electric field gradients (12 atoms, 1,120 k-points, spin-polarised): 75 s on 16 vCPUs (Intel Xeon).", "r²SCAN single point with electric field gradients on a coarser k-mesh as a check (12 atoms, 480 k-points, spin-polarised): 4.7 min on 4 vCPUs (Intel Xeon).", "r²SCAN single point (12 atoms, 576 k-points, spin-polarised): 70 s on 16 vCPUs (AMD EPYC).", "Together these used 58 vCPU-minutes."]}}